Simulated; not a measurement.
{"formula": "Rb2Li3I5", "space_group": "C2/m", "property": "orbital make-up of the electronic states", "method": {"name": "r²SCAN+rVV10, with Löwdin's projections of the states", "program": "our DFT code", "known_error": "In our tests on 61 crystals, our DFT code and VASP agreed within 0.05 eV on a centre and 1 point on a share nine times in ten, but another choice of orbitals often changes a share by 10 to 60% of itself, and typically moves a centre by 0.1 eV, or by 0.3 for an early metal's d and 0.7 for a metal's p."}, "notes": ["Our DFT code projects the states on free atoms' orbitals, made orthogonal by Löwdin's method, and our own script averages over energy, so counts and shares are approximate.", "A shell's centre is the mean energy of the middle 80% of its filled states, over all its element's atoms, and its marks are the means around their 10% and 90% points. Its count includes its share of the bonds, so a formally empty shell has one too.", "Energies are from the valence-band top, and states are counted down to −17 eV. A shell may have gaps between its marks, so its centre is a mean and needn't be a level. Weight in a distant band can pull a mark far out, and the centre too.", "The shares of the highest filled and the lowest empty state are means over any states that are degenerate with them. Those within 0.3 eV can differ, since a flatter band nearby can outweigh that state.", "These states are calculated without spin–orbit coupling, which would split I 5p and Rb 4p.", "The remaining notes are on the crystal's structure and ground state.", "The gap of a halide in r²SCAN+rVV10 is typically 25 to 35% too narrow, by our tests.", "With spin–orbit coupling a gap in r²SCAN+rVV10 is usually too narrow, so it needn't be nearer the real one than the gap without."], "caution": "Some of these results are doubtful; see the notes after them.", "structure": {"cell": {"a": 15.83, "b": 4.607, "c": 10.85, "beta": 116.51}, "sites": [["Rb", "4i", 0.1796, 0, 0.7323], ["Li", "2a", 0, 0, 0], ["Li", "4i", 0.442, 0, 0.7022], ["I", "2d", 0, 0.5, 0.5], ["I", "4i", 0.1525, 0, 0.3063], ["I", "4i", 0.3933, 0, 0.0611]], "relaxed_in": "r²SCAN+rVV10", "starting_structure": "a calculated one from the Alexandria database"}, "values": {"filled_shells": {"Rb 4p": {"electrons_per_atom": 6.0, "centre_eV": -9.78, "lower_mark_eV": -9.9, "upper_mark_eV": -9.7}, "I 5p": {"electrons_per_atom": 5.7, "centre_eV": -1.07, "lower_mark_eV": -2.0, "upper_mark_eV": -0.3}}, "shares_within_0.3_eV_of_the_valence_band_top_percent": {"I 5p": 99, "the rest": 1}, "shares_within_0.3_eV_of_the_conduction_band_bottom_percent": {"I 5p": 3, "the rest": 97}, "shares_of_the_highest_filled_state_percent": {"I 5p": 99, "the rest": 1}, "shares_of_the_lowest_empty_state_percent": {"the rest": 100}}, "ground_state": {"method": "r²SCAN+rVV10", "program": "our DFT code", "energy_above_hull_meV_per_atom": 1, "magnetic_order": "none"}, "notes_on_the_results": {"notes": ["The highest energy at which Rb 4p holds most of the states is −9.63 eV, and the next band begins 7.25 eV above that.", "The rest of the states lies in shells that aren't named, such as most elements' outer s, or in no orbital, as between the atoms. At the conduction-band bottom it is so large that the named shells are a poor description. Most metals' empty p shells aren't projected on, so their neighbours' counts and shares take in part of that weight."]}, "run_times": {"this_property": ["Our DFT code, r²SCAN+rVV10 single point with density of states (10 atoms, 6×6×6 k-mesh, 13×13×13 k-mesh for the density of states): 2.0 min on 16 vCPUs (Intel Xeon)."]}}